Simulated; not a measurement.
{"formula": "Ce3AgGeS7", "space_group": "P6_3", "property": "a calculation that gave no result", "of": {"calculation": "the electrons' response", "settings": {"functional": "hse06"}}, "method": {"name": "the electrons' response in HSE06, for the crystal as relaxed in r²SCAN", "program": "dft"}, "notes": ["The remaining notes are on the crystal's structure and ground state.", "r²SCAN leaves the 4f electron of trivalent Ce at the Fermi level, which can make an insulator a metal. A partly filled 4f shell has several states in r²SCAN, and a calculation can end in one that is up to 0.1 eV per atom above the lowest.", "r²SCAN can choose the wrong magnetic order, or give one to a crystal that really has none."], "caution": "The crystal's structure or ground state is in some doubt; see the notes after the results.", "structure": {"cell": {"a": 10.391, "c": 5.852}, "sites": [["Ag", "2a", 0, 0, 0], ["Ce", "6c", 0.1265, 0.3595, 0.4456], ["Ge", "2b", "1/3", "2/3", 0.8602], ["S", "2b", "1/3", "2/3", 0.2341], ["S", "6c", 0.0935, 0.2665, 0.9643], ["S", "6c", 0.1089, 0.587, 0.7086]], "relaxed_in": "r²SCAN", "starting_structure": "a calculated one from the Materials Project"}, "ground_state": {"method": "r²SCAN", "program": "dft", "energy_above_hull_meV_per_atom": 0, "magnetic_order": "ferromagnetic", "kind_of_order_is_decided_in_this_method": false}, "notes_on_the_results": {"notes": ["It was stopped before it finished.", "The remaining notes are on the crystal's structure and ground state.", "The magnetic order is undecided, since the lowest states are too close to rank with confidence.", "Beside the open 4f shell of trivalent Ce, the gap in r²SCAN usually opens at the 4f levels, and one of this size was typically a third of HSE06's in our tests."]}, "run_times": {"this_calculation": ["HSE06 single point (24 atoms, 36 k-points, spin-polarised): 95 min on 16 vCPUs (AMD EPYC).", "HSE06 DFPT permittivity and Born charges with their ground state, unfinished (24 atoms, 36 k-points, spin-polarised): 10 h on 32 vCPUs (Intel Xeon).", "Together these used 345 vCPU-hours."]}}